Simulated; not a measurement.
{"formula": "Hf6O", "space_group": "R-3", "property": "shifts of the vibrations at Γ with pressure", "method": {"name": "harmonic modes at Γ, from force constants by perturbation theory in r²SCAN, in cells with 2% less and more volume, with the shape and atoms relaxed", "program": "The DFT code, with our own scripts for the modes and their slopes", "known_error": "In our only test on a metal, Sb, the slope was nearly twice the measured one, while in 14 insulators without moments, half of 62 measured slopes, all under 10 cm⁻¹ per GPa, were met within 0.4."}, "notes": ["A Grüneisen parameter is −d ln ν/d ln V, and a slope is that times the frequency over the bulk modulus, both at zero pressure and 0 K.", "In our tests, two codes' Grüneisen parameters differed by up to 0.15 for lines above 170 cm⁻¹, and mostly by up to 0.4 for those from 90 to 150, and none under 90 was compared. For a line near 90 cm⁻¹ that pressure softens fast, they were −5.9 and −4.4.", "In our tests on 20 non-magnetic metals in r²SCAN, 1.5 times the k-points along each axis changed the highest line's Grüneisen parameter by 3% or less in 18, and by 10 and 14% in the other two.", "The k-points can move a metal's low modes far: in our tests a denser mesh raised one by half in one metal, and made a large imaginary one real in another.", "The values leave out spin–orbit coupling."], "caution": "Some of these results are doubtful; see the notes after them.", "values": {"highest_mode_slope_cm-1_per_GPa": 5.5, "highest_mode_gruneisen_parameter": 1.73, "least_gruneisen_parameter_of_modes_from_50_cm-1": 0.6, "modes": [{"frequency_cm-1": 82, "symmetry": "Eg", "allowed_in": "Raman", "gruneisen_parameter": 0.6, "slope_cm-1_per_GPa": 0.4, "kinetic_energy_and_motion": "Hf 100%; turns Hf₆O groups"}, {"frequency_cm-1": 93, "symmetry": "Eu", "allowed_in": "infrared", "gruneisen_parameter": 0.9, "slope_cm-1_per_GPa": 0.7, "kinetic_energy_and_motion": "Hf 100%; bends Hf₆O groups"}, {"frequency_cm-1": 112, "symmetry": "Eg", "allowed_in": "Raman", "gruneisen_parameter": 1.5, "slope_cm-1_per_GPa": 1.3, "kinetic_energy_and_motion": "Hf 100%; stretches Hf–O antisymmetrically"}, {"frequency_cm-1": 136, "symmetry": "Au", "allowed_in": "infrared", "gruneisen_parameter": 1.5, "slope_cm-1_per_GPa": 1.5, "kinetic_energy_and_motion": "Hf 100%; bends Hf₆O groups"}, {"frequency_cm-1": 139, "symmetry": "Ag", "allowed_in": "Raman", "gruneisen_parameter": 1.5, "slope_cm-1_per_GPa": 1.6, "kinetic_energy_and_motion": "Hf 100%; turns Hf₆O groups"}, {"frequency_cm-1": 146, "symmetry": "Ag", "allowed_in": "Raman", "gruneisen_parameter": 1.9, "slope_cm-1_per_GPa": 2.1, "kinetic_energy_and_motion": "Hf 100%; bends Hf₆O groups"}, {"frequency_cm-1": 154, "symmetry": "Eg", "allowed_in": "Raman", "gruneisen_parameter": 1.5, "slope_cm-1_per_GPa": 1.8, "kinetic_energy_and_motion": "Hf 100%; bends Hf₆O groups"}, {"frequency_cm-1": 157, "symmetry": "Eu", "allowed_in": "infrared", "gruneisen_parameter": 1.2, "slope_cm-1_per_GPa": 1.4, "kinetic_energy_and_motion": "Hf 99%; bends Hf₆O groups"}, {"frequency_cm-1": 169, "symmetry": "Au", "allowed_in": "infrared", "gruneisen_parameter": 1.2, "slope_cm-1_per_GPa": 1.5, "kinetic_energy_and_motion": "Hf 99%; bends Hf₆O groups"}, {"frequency_cm-1": 182, "symmetry": "Ag", "allowed_in": "Raman", "gruneisen_parameter": 1.28, "slope_cm-1_per_GPa": 1.7, "kinetic_energy_and_motion": "Hf 100%; stretches Hf–O symmetrically"}, {"frequency_cm-1": 405, "symmetry": "Eu", "allowed_in": "infrared", "gruneisen_parameter": 1.98, "slope_cm-1_per_GPa": 6.0, "kinetic_energy_and_motion": "O 97%; stretches Hf–O antisymmetrically"}, {"frequency_cm-1": 423, "symmetry": "Au", "allowed_in": "infrared", "gruneisen_parameter": 1.73, "slope_cm-1_per_GPa": 5.5, "kinetic_energy_and_motion": "O 98%; stretches Hf–O antisymmetrically"}], "bulk_modulus_GPa": 135, "percent_change_of_axes_for_1_percent_of_volume": {"a": 0.34, "c": 0.32}}, "structure": {"cell": {"a": 5.551, "c": 15.281}, "sites": [["Hf", "18f", -0.0003, 0.3311, 0.9137], ["O", "3a", 0, 0, 0]], "relaxed_in": "r²SCAN", "starting_structure": "a calculated one from the Open Quantum Materials Database"}, "ground_state": {"method": "r²SCAN", "program": "dft", "energy_above_hull_meV_per_atom": 0, "magnetic_order": "none"}, "notes_on_the_results": {"notes": ["If it's really a metal, free electrons largely hide the infrared lines.", "A separate calculation of its harmonic spectrum, by frozen waves, found no imaginary mode at its own wavevectors."]}, "run_times": {"this_property": ["r²SCAN relaxation in a fixed cell, 5 runs (7 atoms, 9×9×9 k-mesh): from 12 s (1 step) to 20 s (3 steps) on 16 vCPUs (Intel Xeon), summing to 83 s.", "r²SCAN DFPT Γ-point phonons with their ground state, 3 runs (7 atoms, 9×9×9 k-mesh): 24 to 34 min each on 16 vCPUs (Intel Xeon), summing to 89 min.", "Together these used 24 vCPU-hours."]}}